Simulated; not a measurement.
{"series": "on bare Ge(100), with buckled dimers (p(2×2)): first M(NMe₂)₄ dissociates at its bond to NMe₂; and in this step the fragment gives NMe₂ to the face", "what_changes": "the central atom M", "about": "These values are gathered from the members' own records, and the series may have further members that aren't given here. A pair of members is compared in the methods that have both. The methods disagree on it if two put it in opposite orders, each by more than any stated margin, and it's otherwise too close to tell if one is within that margin. Signs are counted likewise. A percentage is null where the mean size is within the margin. Agreement between methods doesn't show that they're right.", "quantities": [{"quantity": "the barrier from the lowest earlier minimum on the surface to the saddle, in eV", "methods_and_checks": ["Plane-wave PAW DFT on slabs in the DFT code, with no zero-point terms. A learned potential proposed the structures, r²SCAN+rVV10 converged them, and any other method is a single point on those. This sort of step hasn't been checked against measurements. Where 17 of our saddles' energies from the gas were set against experiments, mostly for small molecules on silicon and metals, r²SCAN+rVV10 was off by 0.38 eV on average (70% of their mean size), and too low in 16. On the same structures the error was 0.30 eV (55%) in rev-vdW-DF2, 0.28 eV (51%) in RPBE. RPBE has no dispersion term, so can put a state that dispersion binds, as it does a large adsorbed molecule, far too high. The methods' agreement is therefore also counted without it."], "members": [{"member": "Hf", "r²SCAN+rVV10": 2.22, "HSE06-D3(BJ)": 2.31, "rev-vdW-DF2": 2.2, "RPBE": 2.36}, {"member": "Ti", "r²SCAN+rVV10": 3.1, "HSE06-D3(BJ)": 3.25, "rev-vdW-DF2": 2.77, "RPBE": 3.02}], "agreement": {"margin": 0.03, "all methods but RPBE": {"on_each_member's_sign": {"agree": 2, "disagree": 0}, "on_each_pair's_order": {"agree": 1, "disagree": 0}}, "all methods": {"on_each_member's_sign": {"agree": 2, "disagree": 0}, "on_each_pair's_order": {"agree": 1, "disagree": 0}}, "HSE06-D3(BJ) against r²SCAN+rVV10": {"on_each_member's_sign": {"agree": 2, "disagree": 0}, "on_each_pair's_order": {"agree": 1, "disagree": 0}, "mean_difference": 0.12, "mean_absolute_difference_as_percent_of_the_mean_size": 4.5, "mean_absolute_difference_in_changes_between_members_as_percent_of_their_mean_size": 6.8}, "rev-vdW-DF2 against r²SCAN+rVV10": {"on_each_member's_sign": {"agree": 2, "disagree": 0}, "on_each_pair's_order": {"agree": 1, "disagree": 0}, "mean_difference": -0.175, "mean_absolute_difference_as_percent_of_the_mean_size": 6.6, "mean_absolute_difference_in_changes_between_members_as_percent_of_their_mean_size": 35.2}, "RPBE against r²SCAN+rVV10": {"on_each_member's_sign": {"agree": 2, "disagree": 0}, "on_each_pair's_order": {"agree": 1, "disagree": 0}, "mean_difference": 0.03, "mean_absolute_difference_as_percent_of_the_mean_size": 4.1, "mean_absolute_difference_in_changes_between_members_as_percent_of_their_mean_size": 25.0}}}, {"quantity": "the largest rise on the whole way from the reactants to the products, any desorption included, in eV", "methods_and_checks": ["Plane-wave PAW DFT on slabs in the DFT code, with no zero-point terms. A learned potential proposed the structures, r²SCAN+rVV10 converged them, and any other method is a single point on those. This sort of step hasn't been checked against measurements. Where 17 of our saddles' energies from the gas were set against experiments, mostly for small molecules on silicon and metals, r²SCAN+rVV10 was off by 0.38 eV on average (70% of their mean size), and too low in 16. On the same structures the error was 0.30 eV (55%) in rev-vdW-DF2, 0.28 eV (51%) in RPBE. RPBE has no dispersion term, so can put a state that dispersion binds, as it does a large adsorbed molecule, far too high. The methods' agreement is therefore also counted without it."], "members": [{"member": "Hf", "r²SCAN+rVV10": 2.22, "HSE06-D3(BJ)": 2.31, "rev-vdW-DF2": 2.2, "RPBE": 2.36}, {"member": "Ti", "r²SCAN+rVV10": 3.1, "HSE06-D3(BJ)": 3.25, "rev-vdW-DF2": 2.77, "RPBE": 3.02}], "agreement": {"margin": 0.03, "all methods but RPBE": {"on_each_member's_sign": {"agree": 2, "disagree": 0}, "on_each_pair's_order": {"agree": 1, "disagree": 0}}, "all methods": {"on_each_member's_sign": {"agree": 2, "disagree": 0}, "on_each_pair's_order": {"agree": 1, "disagree": 0}}, "HSE06-D3(BJ) against r²SCAN+rVV10": {"on_each_member's_sign": {"agree": 2, "disagree": 0}, "on_each_pair's_order": {"agree": 1, "disagree": 0}, "mean_difference": 0.12, "mean_absolute_difference_as_percent_of_the_mean_size": 4.5, "mean_absolute_difference_in_changes_between_members_as_percent_of_their_mean_size": 6.8}, "rev-vdW-DF2 against r²SCAN+rVV10": {"on_each_member's_sign": {"agree": 2, "disagree": 0}, "on_each_pair's_order": {"agree": 1, "disagree": 0}, "mean_difference": -0.175, "mean_absolute_difference_as_percent_of_the_mean_size": 6.6, "mean_absolute_difference_in_changes_between_members_as_percent_of_their_mean_size": 35.2}, "RPBE against r²SCAN+rVV10": {"on_each_member's_sign": {"agree": 2, "disagree": 0}, "on_each_pair's_order": {"agree": 1, "disagree": 0}, "mean_difference": 0.03, "mean_absolute_difference_as_percent_of_the_mean_size": 4.1, "mean_absolute_difference_in_changes_between_members_as_percent_of_their_mean_size": 25.0}}}, {"quantity": "the reaction energy, in eV", "methods_and_checks": ["Plane-wave PAW DFT on slabs in the DFT code, with no zero-point terms. A learned potential proposed the structures, r²SCAN+rVV10 converged them, and any other method is a single point on those. This sort of step hasn't been checked against measurements. Where 17 of our saddles' energies from the gas were set against experiments, mostly for small molecules on silicon and metals, r²SCAN+rVV10 was off by 0.38 eV on average (70% of their mean size), and too low in 16. On the same structures the error was 0.30 eV (55%) in rev-vdW-DF2, 0.28 eV (51%) in RPBE. RPBE has no dispersion term, so can put a state that dispersion binds, as it does a large adsorbed molecule, far too high. The methods' agreement is therefore also counted without it."], "members": [{"member": "Hf", "r²SCAN+rVV10": 1.25, "HSE06-D3(BJ)": 1.33, "rev-vdW-DF2": 1.23, "RPBE": 1.42}, {"member": "Ti", "r²SCAN+rVV10": 1.22, "HSE06-D3(BJ)": 1.33, "rev-vdW-DF2": 1.06, "RPBE": 1.18}], "agreement": {"margin": 0.03, "all methods but RPBE": {"on_each_member's_sign": {"agree": 2, "disagree": 0}, "on_each_pair's_order": {"agree": 0, "disagree": 0, "too_close_to_tell": 1}}, "all methods": {"on_each_member's_sign": {"agree": 2, "disagree": 0}, "on_each_pair's_order": {"agree": 0, "disagree": 0, "too_close_to_tell": 1}}, "HSE06-D3(BJ) against r²SCAN+rVV10": {"on_each_member's_sign": {"agree": 2, "disagree": 0}, "on_each_pair's_order": {"agree": 0, "disagree": 0, "too_close_to_tell": 1}, "mean_difference": 0.095, "mean_absolute_difference_as_percent_of_the_mean_size": 7.7, "mean_absolute_difference_in_changes_between_members_as_percent_of_their_mean_size": 100.0}, "rev-vdW-DF2 against r²SCAN+rVV10": {"on_each_member's_sign": {"agree": 2, "disagree": 0}, "on_each_pair's_order": {"agree": 0, "disagree": 0, "too_close_to_tell": 1}, "mean_difference": -0.09, "mean_absolute_difference_as_percent_of_the_mean_size": 7.3, "mean_absolute_difference_in_changes_between_members_as_percent_of_their_mean_size": 466.7}, "RPBE against r²SCAN+rVV10": {"on_each_member's_sign": {"agree": 2, "disagree": 0}, "on_each_pair's_order": {"agree": 0, "disagree": 0, "too_close_to_tell": 1}, "mean_difference": 0.065, "mean_absolute_difference_as_percent_of_the_mean_size": 8.5, "mean_absolute_difference_in_changes_between_members_as_percent_of_their_mean_size": 700.0}}}]}